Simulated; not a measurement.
{"formula": "CaAgAu2Ga2", "space_group": "P-3m1", "property": "relaxed structure and formation energy", "method": {"name": "r²SCAN", "program": "our DFT code", "known_error": "On alloys and other crystals with few anions or none in our tests, it missed measured formation enthalpies by 0.05 eV per atom and volumes by 1.5% on average. Its competing phases and elements may have used any of our builds. Put on one zero, their energies agreed within 0.13 meV per atom in nine of ten, but about one magnetic run in fifty ended in another state."}, "notes": ["A learned potential took the relaxation's first steps, and DFT finished it. No distortion of lower symmetry was looked for, except any that an order of spins or orbitals brings, so the crystal may be unstable against one.", "The values with spin–orbit coupling rest on a further run, with no atom moved. All the others leave it out. In our tests on six compounds, our DFT code and VASP differed by 0.01 eV per atom on average in the coupling's effect on the formation energy.", "The hull is built from a list of measured and predicted phases of these elements, in the same method. Most of those were relaxed by a learned potential and then loosely by DFT, which in a few left the potential's cell as it was.", "In our tests the cohesive energies of 22 transition metals missed by 0.4 eV per atom on average, and a compound carries its elements' errors in proportion.", "The states at the Fermi level are averaged over about 0.1 eV.", "The formation energy is relative to fcc Ca, fcc Ag, fcc Au and α-Ga.", "Our list of phases has no other structure of this formula, so none was compared."], "structure": {"cell": {"a": 4.463, "c": 6.825}, "sites": [["Ca", "1a", 0, 0, 0], ["Ag", "1b", 0, 0, 0.5], ["Au", "2d", "1/3", "2/3", 0.2865], ["Ga", "2d", "1/3", "2/3", 0.7053]], "relaxed_in": "r²SCAN", "before_relaxation": {"source": "a calculated one from the Alexandria database", "space_group": "P-3m1", "cell": {"a": 4.569, "c": 6.624}, "sites": [["Ca", "1a", 0, 0, 0], ["Ag", "1b", 0, 0, 0.5], ["Au", "2d", "1/3", "2/3", 0.2783], ["Ga", "2d", "1/3", "2/3", 0.7066]]}}, "values": {"formation_energy_eV_per_atom": -0.486, "energy_above_hull_meV_per_atom": 18, "cohesive_energy_eV_per_atom": 3.4, "band_gap_eV": 0.0, "states_at_fermi_level_per_eV_per_atom": 0.3, "unenhanced_sommerfeld_coefficient_mJ_per_K2_per_mol_of_atoms": 0.72, "density_g_per_cm3": 9.61, "volume_Å3_per_atom": 19.62, "magnetic_order": "none", "formation_energy_with_spin_orbit_eV_per_atom": -0.499, "band_gap_with_spin_orbit_eV": 0.0, "states_at_fermi_level_with_spin_orbit_per_eV_per_atom": 0.31, "dimensions_of_bonding": 3, "is_polar": false, "nearest_neighbours_Å": {"Au–Ga": 2.58, "Ag–Ga": 2.93, "Ca–Au": 3.23}, "neighbours": {"Ca": "6 Au at 3.23 Å, 6 Ga at 3.27 Å and 2 Ag at 3.41 Å", "Ag": "6 Ga at 2.93 Å, 6 Au at 2.96 Å and 2 Ca at 3.41 Å", "Au": "4 Ga (3 at 2.58 and 1 at 2.86 Å), 3 Ag at 2.96 Å and 3 Ca at 3.23 Å", "Ga": "4 Au (3 at 2.58 and 1 at 2.86 Å), 3 Ag at 2.93 Å and 3 Ca at 3.27 Å"}, "shortest_distances_of_other_pairs_Å": {"Ga–Ga": 3.81, "Au–Au": 3.89}, "lowest_mixture_of_other_formulas": [{"formula": "CaAu2Ga2", "space_group": "P4/nmm", "share_of_atoms": 0.833, "formation_energy_eV_per_atom": -0.605, "structure_is_by_analogy": true}, {"formula": "Ag", "share_of_atoms": 0.167}], "energy_above_that_mixture_meV_per_atom": 18}, "notes_on_the_results": {"notes": ["No lower state came from starting with parallel spins."]}, "run_times": {"relaxation_and_ground_state": ["The learned potential PET-MAD, first guess at the structure, which DFT may not use (6 atoms): 18 s on 4 vCPUs (AMD EPYC).", "Our DFT code, r²SCAN single point, 5 runs (6 atoms): from 6 s (320 k-points, light settings) to 15 s (847 k-points) on 4 vCPUs (AMD EPYC), summing to 49 s.", "Our DFT code, r²SCAN relaxation (6 atoms, 450 k-points, 5 steps): 19 s on 4 vCPUs (AMD EPYC).", "Our DFT code, r²SCAN relaxation (6 atoms, 847 k-points, 4 steps): 9 s on 16 vCPUs (AMD EPYC).", "Our DFT code, r²SCAN single point with band energies (6 atoms, 450 k-points, bands at 254 k-points): 26 s on 4 vCPUs (AMD EPYC).", "Our DFT code, r²SCAN single point with density of states (6 atoms, 240 k-points, 1,920-point k-mesh for the density of states): 19 s on 4 vCPUs (AMD EPYC).", "Our DFT code, r²SCAN+SOC single point with density of states (6 atoms, 240 k-points, 1,920-point k-mesh for the density of states): 22 s on 16 vCPUs (AMD EPYC).", "Together these used 17 vCPU-minutes."]}}